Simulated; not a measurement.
{"formula": "KLiYF5", "space_group": "P2_1/c", "property": "Bader charges", "method": {"name": "r²SCAN, with Bader's analysis of the density", "program": "our DFT code", "known_error": "In our tests on over 100 crystals, our DFT code's and VASP's mean charges of an element differed by 0.01 e in the median, and by about 0.3 e at most, in perchlorates, where our DFT code's match a calculation with all the electrons."}, "notes": ["A Bader charge is not an oxidation state: in a salt it's usually smaller, and in an alloy it also counts how the atoms share the space.", "Our own script averages the atoms' charges, and gives any maximum of the density on a bond between two like atoms of a non-metal or metalloid to those atoms.", "The remaining notes are on the crystal's structure and ground state.", "The gap of a halide in r²SCAN is typically 25 to 35% too narrow, by our tests."], "values": {"mean_charges_e": {"K": 0.9, "Li": 0.91, "Y": 2.4, "F": -0.84}, "mean_basin_volumes_Å3": {"K": 18.8, "Li": 3.0, "Y": 11.6, "F": 15.2}}, "structure": {"cell": {"a": 6.381, "b": 23.691, "c": 6.307, "beta": 113.35}, "sites": [["K", "4e", 0.1573, 0.2009, 0.4595], ["K", "4e", 0.2567, 0.0495, 0.5444], ["Li", "4e", 0.2198, 0.5021, 0.5546], ["Li", "4e", 0.352, 0.7496, 0.9633], ["Y", "4e", 0.1065, 0.6259, 0.6827], ["Y", "4e", 0.4715, 0.626, 0.3178], ["F", "4e", 0.0177, 0.5316, 0.6903], ["F", "4e", 0.0855, 0.7137, 0.7861], ["F", "4e", 0.1223, 0.6113, 0.0486], ["F", "4e", 0.1625, 0.1226, 0.1731], ["F", "4e", 0.2565, 0.6776, 0.4678], ["F", "4e", 0.2586, 0.1327, 0.8269], ["F", "4e", 0.3236, 0.5726, 0.5375], ["F", "4e", 0.46, 0.6379, 0.9524], ["F", "4e", 0.4651, 0.0371, 0.2482], ["F", "4e", 0.4876, 0.2222, 0.2279]], "relaxed_in": "r²SCAN", "starting_structure": "a calculated one from the Materials Project"}, "ground_state": {"method": "r²SCAN", "program": "our DFT code", "energy_above_hull_meV_per_atom": 0, "magnetic_order": "none"}, "run_times": {"this_property": ["Our DFT code, r²SCAN single point with Bader charges (64 atoms, 48 k-points): 58 s on 16 vCPUs (Intel Xeon)."]}}